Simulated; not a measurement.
{"formula": "Cu3S2", "space_group": "Cm", "property": "Bader charges", "method": {"name": "r²SCAN, with Bader's analysis of the density", "program": "our DFT code", "known_error": "In our tests on over 100 crystals, our DFT code's and VASP's mean charges of an element differed by 0.01 e in the median, and by about 0.3 e at most, in perchlorates, where our DFT code's match a calculation with all the electrons."}, "notes": ["Sites are numbered by element in the order of the structure's list, and are given only where an element's atoms differ by 0.05 e or more.", "A Bader charge is not an oxidation state: in a salt it's usually smaller, and in an alloy it also counts how the atoms share the space.", "Our own script averages the atoms' charges, and gives any maximum of the density on a bond between two like atoms of a non-metal or metalloid to those atoms.", "Electrons between the atoms, as in an electride, count as an atom's unless the density has a maximum there."], "values": {"mean_charges_e": {"Cu": 0.53, "S": -0.8}, "charges_of_unlike_sites_e": {"Cu1": 0.58, "Cu2": 0.5, "Cu3": 0.52}, "mean_basin_volumes_Å3": {"Cu": 12.9, "S": 20.7}}, "structure": {"cell": {"a": 6.739, "b": 3.757, "c": 6.643, "beta": 107.45}, "sites": [["Cu", "2a", 0, 0, 0], ["Cu", "2a", 0.1247, 0, 0.6755], ["Cu", "2a", 0.5188, 0, 0.4086], ["S", "2a", 0.1709, 0, 0.3487], ["S", "2a", 0.65, 0, 0.8692]], "relaxed_in": "r²SCAN", "starting_structure": "a calculated one from the Alexandria database"}, "ground_state": {"method": "r²SCAN", "program": "our DFT code", "energy_above_hull_meV_per_atom": 22, "magnetic_order": "none"}, "notes_on_the_results": {"notes": ["The remaining notes are on the crystal's structure and ground state.", "The crystal lies 22 meV per atom above another structure of this formula, one built by analogy with a form of Cu₃Se₂, in space group P-42_1m."]}, "run_times": {"this_property": ["Our DFT code, r²SCAN single point with Bader charges (5 atoms, 1,183 k-points): 38 s on 4 vCPUs (AMD EPYC)."]}}